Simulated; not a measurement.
{"formula": "C5H5N2NaO4", "space_group": "P-1", "property": "Seebeck coefficient against doping and temperature", "of": {"carriers": "electrons"}, "method": {"name": "Boltzmann equation at a constant relaxation time, on HSE06's bands with spin–orbit coupling, as our own script fitted them to its levels and r²SCAN's", "program": "The DFT code and BoltzTraP2 26.3.1", "known_error": "In our only tests with gaps over 1 eV in r²SCAN, on three oxides and TiCoSb, whose gaps reach 2.2 eV, it fell short of all 14 measured coefficients, typically by a third. Our checks add no k-points between the lines that a note describes, so a value can occasionally be off by several times what they show, above all where many bands cross near an edge, as in a supercell."}, "notes": ["Each mass is that of one parabolic band with as many electrons and the same conductivity or Seebeck coefficient.", "While one sign of carrier conducts, the coefficient depends on how the relaxation time changes with energy, and not on its length. The second set of values has scattering in proportion to the density of states, which in doped crystals missed measurements by more, nearly always falling short, and sometimes had the wrong sign.", "Doping only moves the Fermi level in the static crystal's bands, which is crude at 10²¹ per cm³. Phonon drag and polarons are left out, and whether the crystal can be so doped or so heated isn't calculated.", "The remaining notes are on the crystal's structure and ground state.", "The gap in r²SCAN+rVV10 is typically 20 to 30% too narrow, by our tests."], "caution": "Some of these results are doubtful; see the notes after them.", "structure": {"cell": {"a": 3.508, "b": 10.077, "c": 10.629, "alpha": 108.53, "beta": 99.58, "gamma": 94.17}, "sites": [["Na", "2i", 0.2467, 0.1107, 0.4249], ["C", "2i", 0.3902, 0.2204, 0.163], ["C", "2i", 0.4081, 0.1719, 0.8702], ["C", "2i", 0.4338, 0.7071, 0.0247], ["C", "2i", 0.4417, 0.6819, 0.8878], ["C", "2i", 0.4395, 0.1669, 0.7379], ["O", "2i", 0.0896, 0.4627, 0.8227], ["O", "2i", 0.1829, 0.719, 0.513], ["O", "2i", 0.2752, 0.5356, 0.6678], ["O", "2i", 0.306, 0.0643, 0.6321], ["N", "2i", 0.2532, 0.1399, 0.2055], ["N", "2i", 0.2606, 0.5548, 0.7899], ["H", "2i", 0.0461, 0.6417, 0.4327], ["H", "2i", 0.2403, 0.6709, 0.5789], ["H", "2i", 0.2589, 0.0812, 0.8843], ["H", "2i", 0.2863, 0.6208, 0.0464], ["H", "2i", 0.4054, 0.738, 0.2703]], "relaxed_in": "r²SCAN+rVV10", "starting_structure": "a measured one from the Crystallography Open Database"}, "values": {"net_doping_per_cm3": [1e+18, 1e+19, 1e+20, 1e+21], "seebeck_coefficient_microvolt_per_K": {"300 K": [-722, -524, -326, -132], "600 K": [-771, -573, -374, -173], "900 K": [-791, -592, -393, -190]}, "seebeck_coefficient_with_scattering_by_density_of_states_microvolt_per_K": {"300 K": [-722, -524, -325, -135], "600 K": [-787, -588, -390, -193], "900 K": [-809, -610, -412, -210]}, "seebeck_coefficient_by_axis_microvolt_per_K": {"best conducting": {"300 K": [-726, -527, -329, -134], "600 K": [-773, -575, -376, -174], "900 K": [-792, -594, -395, -191]}, "second": {"300 K": [-634, -436, -236, null], "600 K": [-695, -497, null, null], "900 K": [null, null, null, null]}, "third": {"300 K": [null, null, null, null], "600 K": [null, null, null, null], "900 K": [null, null, null, null]}}, "conductivity_over_relaxation_time_1e18_per_ohm_m_s": {"300 K": [0.0038, 0.038, 0.38, 3.6], "600 K": [0.0035, 0.035, 0.35, 3.4], "900 K": [0.0033, 0.033, 0.33, 3.2]}, "conductivity_over_relaxation_time_by_axis_1e18_per_ohm_m_s": {"best conducting": {"300 K": [0.011, 0.11, 1.1, 11], "600 K": [0.01, 0.1, 1.0, 10], "900 K": [0.0096, 0.096, 0.96, 9.3]}, "second": {"300 K": [0.00045, 0.0044, 0.041, null], "600 K": [0.00021, 0.0021, null, null], "900 K": [null, null, null, null]}, "third": {"300 K": [null, null, null, null], "600 K": [null, null, null, null], "900 K": [null, null, null, null]}}, "fermi_level_above_the_conduction_band_bottom_eV": {"300 K": [-0.17, -0.11, -0.04, 0.04], "600 K": [-0.37, -0.25, -0.13, 0.01], "900 K": [-0.58, -0.4, -0.22, -0.02]}, "conductivity_mass_in_electron_masses": {"300 K": [7.4, 7.4, 7.4, 7.7], "600 K": [8.0, 8.0, 8.0, 8.3], "900 K": [8.6, 8.6, 8.6, 8.9]}, "seebeck_mass_in_electron_masses": {"300 K": [5.9, 5.9, 5.8, 5.1], "600 K": [4.3, 4.3, 4.3, 3.8], "900 K": [3.3, 3.3, 3.3, 2.9]}, "highest_power_factor_over_relaxation_time_1e10_W_per_m_K2_s": {"300 K": 6.7, "600 K": 10, "900 K": 11}, "doping_at_that_power_factor_per_cm3": {"300 K": 6e+20, "600 K": 9e+20, "900 K": 1e+21}, "seebeck_coefficient_at_that_power_factor_microvolt_per_K": {"300 K": -169, "600 K": -183, "900 K": -190}, "gap_of_these_bands_eV": 2.58}, "ground_state": {"method": "r²SCAN+rVV10", "program": "dft", "energy_above_hull_meV_per_atom": 417, "magnetic_order": "none"}, "notes_on_the_results": {"notes": ["The electrons are so heavy that they may hop rather than move in bands, which the calculation assumes.", "The bands are r²SCAN's, corrected by a fit to HSE06's own levels at 40 k-points. Near the edges the fit misses a point that is left out of it by about 1 meV, on average.", "The bands have a gap of 2.58 eV, against a gap of 1.95 eV in r²SCAN with spin–orbit coupling.", "Within 0.3 eV of their bottom, the conduction bands have minima at the zone-boundary point k = (0.5, −0.5, 0) (one valley) and at the zone-boundary point k = (0.5, −0.5, 0) (one valley, 0.05 eV higher). Here k is in the reciprocal axes of the conventional cell. Valleys with a barrier of under 15 meV between them count as one. Where two bands cross, the interpolation can make the crossing look like a valley.", "The sums count the calculated bands' states within 1.2 eV of the band edges, with BoltzTraP2's limit on the Fermi function's argument (fd._FD_XMAX) set to 60. For the second set, our script finds the mean squared velocity at each energy in bins of 0.005 meV, on up to eight randomly shifted k-meshes.", "BoltzTraP2 interpolated the bands from 254 k-points that symmetry leaves distinct, and misses further points near the edges by about 1 meV. The crystal's lattice planes lie up to 9.9 Å apart, so each k-point near a band edge was put on a line of 12 across the zone, at right angles to those planes. As a check, the sums were repeated with lines of half as many, and with a Fourier series that is smoother from one line to the next, each time with other random shifts. That changes the given tables of Seebeck coefficients and conductivities by 2% or less, with a coefficient's size taken as at least 86 μV/K and at most 500. The values along an axis are null wherever it conducts under 2% as well as the best, since the fit's errors of a few meV can exceed the bands' own dispersion along it.", "The values without an axis are for grains of all orientations side by side. In so low a symmetry the axes are the conductivity's principal ones, which are found anew at each doping and temperature. It can conduct under 5% as well along the second and along the third as it does at best, so the coefficient there is of little use.", "The highest power factor is sought among the dopings of 10¹⁷ to 10²¹ per cm³ that give the coefficient the carriers' own sign, and leave the Fermi level within 0.5 eV of the gap. At 900 K it is still rising at one of those limits."]}, "run_times": {"this_property": ["r²SCAN single point, 2 runs (34 atoms): 6 s (36 k-points) and 14 s (126 k-points) on 16 vCPUs (AMD EPYC).", "r²SCAN single point with band energies, 3 runs (34 atoms, 36 k-points): from 7 s (bands at 15 k-points) to 13 s (bands at 85 k-points) on 16 vCPUs (AMD EPYC), summing to 29 s.", "r²SCAN+SOC single point with band energies, 3 runs (34 atoms, 36 k-points): from 17 s (bands at 10 k-points) to 70 s (bands at 64 k-points) on 16 vCPUs (AMD EPYC), summing to 1.9 min.", "Gaussian-process model of a hybrid's correction to the bands, 3 runs: 1 s each on 4 vCPUs (Intel Xeon), summing to 3 s.", "HSE06+SOC single point with band energies, 3 runs (34 atoms, 16 k-points, light settings): from 59 s to 64 s (both of those: bands at 9 k-points) on 32 vCPUs (AMD EPYC), summing to 3.1 min.", "r²SCAN+SOC single point with band energies, 2 runs (34 atoms, 36 k-points, bands at 98 k-points): 2.6 to 3.3 min each on 16 vCPUs (Intel Xeon).", "BoltzTraP2, band interpolation and Boltzmann transport, 3 runs (34 atoms, 4 bands): from 7 s to 7 s (both of those: 254 irreducible k-points) on 4 vCPUs (AMD EPYC), summing to 21 s.", "BoltzTraP2, band interpolation and search for valleys (34 atoms, 4 bands, 64 irreducible k-points): 2 s on 4 vCPUs (AMD EPYC).", "Together these used 4.0 vCPU-hours."]}}